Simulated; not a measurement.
{"molecule": "HfCp", "what": "How (cyclopentadienyl)hafnium ionises, takes up an electron and breaks into ions, in the gas", "formula": "C5H5Hf", "ligands": {"Cp": "cyclopentadienyl"}, "about": "Each species is calculated as one molecule in vacuum, in its lowest form found. Molecules are chosen to fill series, and some have never been made.", "series": ["The ions of MCp, in the gas", "The ions of HfX, in the gas", "The ions of HfCpHₙ, in the gas", "The ions of HfCpMeₙ, in the gas", "The ions of HfCpFₙ, in the gas", "The ions of HfCpClₙ, in the gas", "The ions of HfCpBrₙ, in the gas", "The ions of HfCp(NH2)ₙ, in the gas", "The ions of HfCp(NMe2)ₙ, in the gas", "The ions of HfCp(OH)ₙ, in the gas", "The ions of HfCp(OMe)ₙ, in the gas", "Ions by the loss of Cp from MCp, in the gas", "Ions by the loss of X from HfX, in the gas", "Ions by the loss of Cp from HfCpHₙ, in the gas", "Ions by the loss of Cp from HfCpMeₙ, in the gas", "Ions by the loss of Cp from HfCpFₙ, in the gas", "Ions by the loss of Cp from HfCpClₙ, in the gas", "Ions by the loss of Cp from HfCpBrₙ, in the gas", "Ions by the loss of Cp from HfCp(NH2)ₙ, in the gas", "Ions by the loss of Cp from HfCp(NMe2)ₙ, in the gas", "Ions by the loss of Cp from HfCp(OH)ₙ, in the gas", "Ions by the loss of Cp from HfCp(OMe)ₙ, in the gas"], "method": {"program": "PySCF 2.15.1, with density fitting. Our own code converges most of its orbitals, by direct minimisation, moves the atoms, and does some of its sums in a faster order.", "structures": "Relaxed in ωB97X-D3(BJ) and def2-TZVP (def2-SVP on C and H past 12 atoms), with core potentials beyond Kr, and with diffuse s and p functions for an anion. Differences of its forces gave the harmonic vibrations. Hirshfeld's charges and spins rest on spherical, spin-restricted Hartree–Fock atoms in their ground configurations, with fractional fillings.", "search": "A neutral's shapes, conformers and spins were searched with the learned potential OrbMol-v2, and then with DFT. Each ion was relaxed in its likely spins, first in def2-SVP, from the neutral's structure, from forms that the potential proposed and, with up to 8 atoms, from stretched and bent ones. It's the lowest form that any start reached, even if its bonds changed. Other isomers weren't searched for, and may lie lower.", "energies": "Differences of single points on those structures, with all electrons and scalar relativity (X2C), in x2c-TZVPPall with diffuse s, p and d functions (on H, x2c-TZVPall with a diffuse s). Each electronic state is the lowest found in ωB97X-D3(BJ), and the other methods start from it. Open shells are unrestricted, and so is a singlet where that was found to lower it. The main method is ωB97M-V, whose VV10 term is added after convergence, and B2GP-PLYP is a double hybrid. Each species has the spin that is lowest in ωB97M-V, unless all three other functionals put another lower. PBE0, and r²SCAN more so, tend to spread a hole or an extra electron too widely, which makes such ions too stable. An anion counts only if it holds its electron, in ωB97M-V and at its own structure, since the energy of one that doesn't depends on the basis.", "CCSD(T)": "On BHandHLYP's determinant of the same state, in x2c-QZVPPall with diffuse s to f functions (on H, x2c-TZVPPall with diffuse s and p). The empty orbitals are cut to the natural ones with fillings over about 10⁻⁴, and MP2 adds the rest. The valence is correlated, with the outer core of groups 1 to 12 and the filled d shell of groups 13 and 14. It isn't extrapolated to a complete basis.", "shared_terms": "Every method's value includes the same spin–orbit shift, from two-component X2C with Boettger's screening, in a split-valence basis, with 30% exact and 70% non-collinear Slater exchange, whose spin part is scaled where a transition metal's spin would otherwise change. In tests that scaling itself lowered a state by up to 0.14 eV (2% of an ionisation energy), and which states had it isn't recorded. The shift can also miss much of a degenerate level's lowering, which matters most in small radicals of heavy metals. Adiabatic values and thresholds are for 0 K, with the same unscaled zero-point energies. Vertical ones have none. An affinity is positive where the anion lies below the neutral.", "neutrals_whose_search_was_refined_in_PBE0-D3(BJ)_in_dft": ["Cp"]}, "checks_against_measurements": ["On 24 measured vertical ionisation energies of transition metals' compounds (d⁰ and d¹⁰ halides and oxides, metallocenes and two carbonyls), ωB97M-V is off by a mean of 0.22 eV (2.3%), which passes the limit of 5% that was set beforehand, as do its trends. It had no case like this one, so this counts as unchecked.", "On 23 measured adiabatic ionisation energies of transition metals' compounds (small oxides, carbonyls, Cp compounds and three monofluorides), ωB97M-V is off by a mean of 0.22 eV (2.9%), which passes the limit of 5% that was set beforehand, as do its trends. It had no case like this one, so this counts as unchecked.", "On 36 measured adiabatic electron affinities of transition metals' compounds (mostly oxides and carbonyls, with only two halides), ωB97M-V is off by a mean of 0.20 eV (9.8%), which passes the limit of 12% that was set beforehand, as do its trends. It had no case like this one, so this counts as unchecked.", "On 14 measured vertical detachment energies (two thirds of them of metal halides' closed-shell anions), ωB97M-V is off by a mean of 0.13 eV (2.7%), but that is too few to judge. It gave no value for 1 more. Its mean signed error is -2.0%, and its largest is 0.22 eV. Its differences between related molecules are 17% off, and 5 of the 5 that are clearly not zero have the right sign. The other methods' mean errors are PBE0-D3(BJ) 11.1% on 14, r²SCAN-D4 15.0% on 14, B2GP-PLYP-D3(BJ) 5.4% on 14, CCSD(T) 1.2% on 14.", "On 16 measured thresholds of dissociative ionisation (of halomethanes, three hydrides and three carbonyls), ωB97M-V is off by a mean of 0.25 eV (2.1%), which passes the limit of 3% that was set beforehand, as do its trends. It had no case like this one, so this counts as unchecked.", "Vertical affinities and the other thresholds have no check of their own."], "check_of_the_search": "120 of these molecules, of up to 25 atoms, were drawn at random and calculated again from other starts, with twice the search. Of 63 main-group ones, 59 kept their ionisation energies and adiabatic affinity within 0.05 eV (about 0.5% of an ionisation energy), and in 1 a value changed by over 0.2 eV or only one search found the ion. Of 57 with a transition metal, 54 kept their ionisation energies and adiabatic affinity within 0.05 eV (about 0.5% of an ionisation energy), and in none a value changed by over 0.2 eV or only one search found the ion.", "check_in_a_second_code": "Psi4 1.11 repeated ωB97M-V's single points for 56 small molecules drawn at random, from its own first guess and with no search for the electronic state. Of 99 adiabatic ionisation energies and affinities, 88 agree within 0.02 eV (about 0.2% of an ionisation energy, or 1% of an affinity), and 9 differ by over 0.1 eV. In 8 of those Psi4's total energies are the higher, as they would be if it stopped in a higher state. The median difference is 0.3 meV. ", "doubts": ["One determinant may give only part of the spin–orbit lowering of the free Hf, so thresholds that produce it may be too high.", "One determinant may give only part of the spin–orbit lowering of the free Hf⁺, so thresholds that produce it may be too high.", "Some of these results are doubtful; see the notes after them."], "ionisation": {"vertical_ionisation_energy": {"eV": {"ωB97M-V": 6.02, "PBE0-D3(BJ)": 5.97, "r²SCAN-D4": 5.97, "B2GP-PLYP-D3(BJ)": 5.98, "CCSD(T)": 6.2}, "agreement": "They agree on its sign, and span 0.23 eV (4% of ωB97M-V's).", "of_which_eV": {"spin–orbit": 0.09}}, "adiabatic_ionisation_energy": {"eV": {"ωB97M-V": 5.97, "PBE0-D3(BJ)": 5.9, "r²SCAN-D4": 5.9, "B2GP-PLYP-D3(BJ)": 5.93, "CCSD(T)": 6.16}, "agreement": "They agree on its sign, and span 0.26 eV (4% of ωB97M-V's).", "of_which_eV": {"zero-point": 0.02, "spin–orbit": 0.07}}, "the_ion's_relaxation_from_the_neutral's_structure_in_ωB97M-V_eV": -0.05, "the_orbital_that_is_emptied_in_ωB97M-V": {"percent_on": {"Hf 5d": 70, "Hf 6s": 14, "C 2p": 8, "beyond the free atoms' filled and partly filled shells": 7}, "rms_radius_Å": 1.6, "note": "One of the two states is a broken-symmetry singlet, which can make this orbital too local.", "without_that_electron_it_is_a": "singlet"}}, "attachment": {"vertical_electron_affinity": {"eV": {"ωB97M-V": 0.13, "PBE0-D3(BJ)": 0.38, "r²SCAN-D4": 0.42, "B2GP-PLYP-D3(BJ)": 0.18, "CCSD(T)": 0.29}, "agreement": "They agree on its sign, and span 0.29 eV (223% of ωB97M-V's).", "of_which_eV": {"spin–orbit": -0.08}}, "adiabatic_electron_affinity": {"eV": {"ωB97M-V": 0.23, "PBE0-D3(BJ)": 0.49, "r²SCAN-D4": 0.54, "B2GP-PLYP-D3(BJ)": 0.29, "CCSD(T)": 0.39}, "agreement": "They agree on its sign, and span 0.31 eV (135% of ωB97M-V's).", "of_which_eV": {"zero-point": 0.05, "spin–orbit": -0.07}}, "anion's_vertical_detachment_energy": {"eV": {"ωB97M-V": 0.19, "PBE0-D3(BJ)": 0.45, "r²SCAN-D4": 0.49, "B2GP-PLYP-D3(BJ)": 0.26, "CCSD(T)": 0.35}, "agreement": "They agree on its sign, and span 0.30 eV (158% of ωB97M-V's).", "of_which_eV": {"spin–orbit": -0.12}}, "the_ion's_relaxation_from_the_neutral's_structure_in_ωB97M-V_eV": -0.04, "the_extra_electron's_orbital_in_the_relaxed_anion_in_ωB97M-V": {"percent_on": {"Hf 5d": 80, "C 2p": 16, "beyond the free atoms' filled and partly filled shells": 4}, "rms_radius_Å": 1.8, "without_that_electron_it_is_a": "doublet"}}, "breaking": {"a_threshold_is": "The least energy that an electron has to bring, for two parts at rest in their lowest forms. An ion can appear later than that, since no barrier or rate of breaking is calculated, and attachment happens only at the molecule's resonances, which aren't calculated either. A negative threshold means that the step gives out energy. To break a bond into neutrals or an ion pair, an electron usually has to excite the molecule first, which can take several eV more than the energy given. Only the breaks that are listed were calculated, and another, such as one within a ligand or the loss of H2 or HX, may need less.", "breaks": [{"parts": [{"species": "Hf", "name": "hafnium atom", "spins": {"Hf": "triplet", "Hf⁺": "doublet"}, "in_ωB97M-V_eV": {"adiabatic ionisation energy": 6.46}, "notes": ["No form of Hf⁻ was found that holds its electron and lies less than 1 eV above Hf, in ωB97X-D3(BJ) and without zero-point energy."]}, {"species": "Cp", "name": "cyclopentadienyl radical", "spins": {"Cp": "doublet", "Cp⁺": "triplet", "Cp⁻": "singlet"}, "in_ωB97M-V_eV": {"adiabatic ionisation energy": 8.32, "adiabatic electron affinity": 1.78}}], "thresholds": [{"bond dissociation energy at 0 K": "HfCp → Hf + Cp", "eV": {"ωB97M-V": 4.2, "PBE0-D3(BJ)": 4.27, "r²SCAN-D4": 4.25, "B2GP-PLYP-D3(BJ)": 4.32, "CCSD(T)": 4.37}, "agreement": "They agree on its sign, and span 0.17 eV (4% of ωB97M-V's).", "of_which_eV": {"zero-point": -0.14, "spin–orbit": 0.01}}, {"dissociative ionisation": "e⁻ + HfCp → Hf⁺ + Cp + 2 e⁻", "eV": {"ωB97M-V": 10.66, "PBE0-D3(BJ)": 10.84, "r²SCAN-D4": 10.8, "B2GP-PLYP-D3(BJ)": 10.81, "CCSD(T)": 10.8}, "agreement": "They agree on its sign, and span 0.18 eV (2% of ωB97M-V's).", "of_which_eV": {"zero-point": -0.14, "spin–orbit": -0.17}, "dissociation_energy_of_HfCp⁺_into_these_in_ωB97M-V_eV": 4.68}, {"dissociative ionisation": "e⁻ + HfCp → Hf + Cp⁺ + 2 e⁻", "eV": {"ωB97M-V": 12.52, "PBE0-D3(BJ)": 12.51, "r²SCAN-D4": 12.45, "B2GP-PLYP-D3(BJ)": 12.5, "CCSD(T)": 12.76}, "agreement": "They agree on its sign, and span 0.31 eV (2% of ωB97M-V's).", "of_which_eV": {"zero-point": -0.06, "spin–orbit": 0.01}, "dissociation_energy_of_HfCp⁺_into_these_in_ωB97M-V_eV": 6.55}, {"dissociative attachment": "e⁻ + HfCp → Hf + Cp⁻", "eV": {"ωB97M-V": 2.42, "PBE0-D3(BJ)": 2.54, "r²SCAN-D4": 2.57, "B2GP-PLYP-D3(BJ)": 2.48, "CCSD(T)": 2.56}, "agreement": "They agree on its sign, and span 0.15 eV (6% of ωB97M-V's).", "of_which_eV": {"zero-point": -0.13, "spin–orbit": 0.01}, "dissociation_energy_of_HfCp⁻_into_these_in_ωB97M-V_eV": 2.65}, {"ion pair": "e⁻ + HfCp → Hf⁺ + Cp⁻ + e⁻", "eV": {"ωB97M-V": 8.87, "PBE0-D3(BJ)": 9.11, "r²SCAN-D4": 9.11, "B2GP-PLYP-D3(BJ)": 8.97, "CCSD(T)": 8.99}, "agreement": "They agree on its sign, and span 0.24 eV (3% of ωB97M-V's).", "of_which_eV": {"zero-point": -0.13, "spin–orbit": -0.17}}]}], "notes": ["In ωB97M-V the lowest dissociative ionisation here is e⁻ + HfCp → Hf⁺ + Cp + 2 e⁻, at 10.66 eV. It's the lowest in the other methods too."]}, "structures": [{"species": "HfCp", "spin": "doublet", "⟨S²⟩_in_ωB97M-V": 0.8, "spins_relaxed": ["doublet", "quartet"], "starts_relaxed": {"by the learned potential": 50, "by DFT": 2}, "in_ωB97X-D3(BJ)": {"parts": [{"part": "Hf", "count": 1, "Hirshfeld_charge_e": 0.15, "Hirshfeld_spin": 0.82}, {"part": "Cp", "count": 1, "distances_Å": {"Hf–C": [2.431, 2.433, 2.495, 2.497, 2.537]}, "Hirshfeld_charge_e": -0.15, "Hirshfeld_spin": 0.18}], "zero_point_energy_eV": 2.273, "atoms_Å": "Hf 0.000 0.000 0.000; C 0.059 1.800 -1.787; C -0.829 2.220 -0.778; C -0.087 2.394 0.417; C 1.269 2.071 0.135; C 1.348 1.704 -1.231; H -0.213 1.541 -2.800; H -1.893 2.364 -0.893; H -0.479 2.733 1.365; H 2.095 2.121 0.829; H 2.238 1.381 -1.752"}}, {"species": "HfCp⁺", "spin": "singlet", "⟨S²⟩_in_ωB97M-V": 0.61, "spins_relaxed": ["singlet", "triplet"], "electronic_energies_of_other_low_spins_over_this_one_eV": {"triplet": {"ωB97M-V": 0.14, "PBE0-D3(BJ)": -0.04, "r²SCAN-D4": -0.08, "B2GP-PLYP-D3(BJ)": 0.03}}, "starts_relaxed": {"by the learned potential": 28, "by DFT": 4}, "in_ωB97X-D3(BJ)": {"parts": [{"part": "Hf", "count": 1, "Hirshfeld_charge_e": 0.81, "Hirshfeld_spin": 0.0}, {"part": "Cp", "count": 1, "distances_Å": {"Hf–C": [2.4, 2.406, 2.425, 2.435, 2.446]}, "Hirshfeld_charge_e": 0.19, "Hirshfeld_spin": 0.0}], "zero_point_energy_eV": 2.294, "atoms_Å": "Hf 0.000 0.000 0.000; C -2.244 0.943 -0.015; C -1.345 1.941 -0.461; C -0.789 1.508 -1.692; C -1.349 0.243 -2.000; C -2.246 -0.102 -0.965; H -2.819 0.968 0.901; H -1.124 2.870 0.046; H -0.074 2.051 -2.294; H -1.123 -0.357 -2.870; H -2.816 -1.018 -0.899"}}, {"species": "HfCp⁻", "spin": "triplet", "⟨S²⟩_in_ωB97M-V": 2.07, "spins_relaxed": ["singlet", "triplet", "quintet"], "electronic_energies_of_other_low_spins_over_this_one_eV": {"singlet": {"ωB97M-V": 0.16, "PBE0-D3(BJ)": 0.3, "r²SCAN-D4": 0.36, "B2GP-PLYP-D3(BJ)": 0.06}}, "starts_relaxed": {"by the learned potential": 42, "by DFT": 6}, "in_ωB97X-D3(BJ)": {"parts": [{"part": "Hf", "count": 1, "Hirshfeld_charge_e": -0.4, "Hirshfeld_spin": 1.44}, {"part": "Cp", "count": 1, "distances_Å": {"Hf–C": [2.44, 2.441, 2.441, 2.441, 2.441]}, "Hirshfeld_charge_e": -0.6, "Hirshfeld_spin": 0.56}], "zero_point_energy_eV": 2.224, "atoms_Å": "Hf 0.000 0.000 0.000; C -0.067 1.690 -1.759; C -0.944 2.130 -0.727; C -0.162 2.396 0.433; C 1.200 2.122 0.118; C 1.258 1.686 -1.237; H -0.356 1.406 -2.760; H -2.016 2.241 -0.809; H -0.536 2.743 1.386; H 2.040 2.225 0.789; H 2.151 1.401 -1.774"}}], "notes_on_the_results": {"doubts": ["In the reference determinant of CCSD(T), HfCp is a mixture of spins (⟨S²⟩ is 0.97, against 0.75 for a pure doublet), which makes CCSD(T) and B2GP-PLYP-D3(BJ) less sure.", "The methods disagree on the spin of HfCp⁺: the triplet is lower in PBE0-D3(BJ) and r²SCAN-D4, by up to 0.08 eV. The relaxed HfCp⁺ is taken as the singlet in every method.", "In ωB97M-V, HfCp⁺ is a mixture of spins (⟨S²⟩ is 0.61, against 0.00 for a pure singlet), and no energy is corrected for that.", "In the reference determinant of CCSD(T), HfCp⁻ is a mixture of spins (⟨S²⟩ is 2.22, against 2.00 for a pure triplet), which makes CCSD(T) and B2GP-PLYP-D3(BJ) less sure.", "In ωB97M-V, Hf⁺ is a mixture of spins (⟨S²⟩ is 0.91, against 0.75 for a pure doublet), and no energy is corrected for that.", "In ωB97M-V, HfCp⁺ at the neutral's structure is a mixture of spins (⟨S²⟩ is 0.57, against 0.00 for a pure singlet), and no energy is corrected for that.", "In the reference determinant of CCSD(T), HfCp⁻ at the neutral's structure is a mixture of spins (⟨S²⟩ is 2.21, against 2.00 for a pure triplet), which makes CCSD(T) and B2GP-PLYP-D3(BJ) less sure.", "In the reference determinant of CCSD(T), HfCp at the anion's structure is a mixture of spins (⟨S²⟩ is 0.99, against 0.75 for a pure doublet), which makes CCSD(T) and B2GP-PLYP-D3(BJ) less sure.", "HfCp⁻ holds its electron so weakly that more diffuse functions might bind it markedly more."]}, "run_times": ["search over shapes, conformers and spins, with the learned potential OrbMol-v2 (11 atoms): 37 s on 4 vCPUs (AMD EPYC).", "ωB97X-D3(BJ) relaxations of a neutral species, with its vibrations, and its single points in four functionals and with spin–orbit coupling, and its ions at that structure, its Hartree–Fock orbitals and its dipole in small fields, in PySCF (11 atoms): 1,444 s on 8 vCPUs (AMD EPYC).", "CCSD(T) in a quadruple-zeta basis, in PySCF, 6 runs (11 atoms): 1,171 to 2,262 s each on 16 vCPUs (AMD EPYC, Intel Xeon).", "search over the ions' shapes, conformers and spins, with the learned potential OrbMol-v2, 2 runs (10 to 11 atoms): 28 to 55 s each on 4 vCPUs (AMD EPYC).", "ωB97X-D3(BJ) relaxations of a cation, with its vibrations, and its single points in four functionals and with spin–orbit coupling, in PySCF (11 atoms): 960 s on 8 vCPUs (AMD EPYC).", "ωB97X-D3(BJ) relaxations of an anion, with its vibrations, and its single points in four functionals and with spin–orbit coupling, in PySCF (11 atoms): 1,619 s on 8 vCPUs (AMD EPYC).", "ωB97X-D3(BJ) relaxations of a neutral species, with its vibrations, and its single points in four functionals and with spin–orbit coupling, and its ions at that structure, its Hartree–Fock orbitals and its dipole in small fields, in PySCF, 2 runs (1 to 10 atoms): 173 to 519 s each on 4 vCPUs (AMD EPYC).", "CCSD(T) in a quadruple-zeta basis, in PySCF, 2 runs (1 atoms): 49 to 58 s each on 4 vCPUs (AMD EPYC).", "ωB97X-D3(BJ) relaxations of a cation, with its vibrations, and its single points in four functionals and with spin–orbit coupling, in PySCF, 2 runs (1 to 10 atoms): 96 to 537 s each on 4 vCPUs (AMD EPYC).", "ωB97X-D3(BJ) relaxations of an anion, in PySCF (1 atoms): 20 s on 4 vCPUs (AMD EPYC).", "CCSD(T) in a quadruple-zeta basis, in PySCF, 3 runs (10 atoms): 145 to 487 s each on 8 vCPUs (AMD EPYC, Intel Xeon).", "ωB97X-D3(BJ) relaxations of an anion, with its vibrations, and its single points in four functionals and with spin–orbit coupling, in PySCF (10 atoms): 441 s on 4 vCPUs (AMD EPYC).", "a repeat of two charges' ωB97M-V single points, for the orbital between them, in PySCF (11 atoms): 149 s on 8 vCPUs (AMD EPYC)."]}